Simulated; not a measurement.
{"formula": "Nb2NiSe5", "space_group": "Cmcm", "property": "one free layer's structure and bands, and the energy to peel it off the crystal", "method": {"name": "r²SCAN+rVV10", "program": "dft", "known_error": "In our tests its exfoliation energies lay within the wide scatter of measurements for three crystals and 35% under the one measurement for a fourth, and of gapless layers only graphene has been compared, whose work function it put 0.3 eV too low."}, "notes": ["The layer's values leave out spin–orbit coupling.", "The shortest contact between the crystal's layers is Se–Se.", "The layer was relaxed with about 14 Å of vacuum between its images, keeping its symmetry, and wasn't tested for distortions or unstable vibrations. Its cell is converged to about 0.3% by its stress, with any steps made between relaxations in fixed cells.", "The space group and the ground state are the bulk crystal's, as are the sizes of the errors in the later notes, though their warnings about the method hold for the layer too."], "caution": "Some of these results are doubtful; see the notes after them.", "structure": {"free_layer": {"layer_group_in_its_standard_setting": "pmmn", "cell": {"a": 3.479, "b": 15.728, "gamma": 90.0}, "columns": ["element", "x", "y", "height_Å"], "atoms": [["Ni", 0.75, 0.25, -0.567], ["Ni", 0.25, 0.75, 0.567], ["Nb", 0.25, 0.1098, -0.315], ["Nb", 0.25, 0.3902, -0.315], ["Nb", 0.75, 0.6098, 0.315], ["Nb", 0.75, 0.8902, 0.315], ["Se", 0.75, 0.1419, -2.13], ["Se", 0.75, 0.3581, -2.13], ["Se", 0.25, 0.547, -1.383], ["Se", 0.25, 0.953, -1.383], ["Se", 0.75, 0.75, -1.017], ["Se", 0.25, 0.25, 1.017], ["Se", 0.75, 0.047, 1.383], ["Se", 0.75, 0.453, 1.383], ["Se", 0.25, 0.6419, 2.13], ["Se", 0.25, 0.8581, 2.13]], "relaxed_in": "r²SCAN+rVV10"}, "bulk_crystal": {"cell": {"a": 3.479, "b": 12.899, "c": 15.728}, "sites": [["Ni", "4c", 0, 0.2057, 0.25], ["Nb", "8f", 0, 0.2746, 0.6101], ["Se", "4c", 0, 0.8286, 0.25], ["Se", "8f", 0, 0.0849, 0.1413], ["Se", "8f", 0, 0.3572, 0.047]], "relaxed_in": "r²SCAN+rVV10", "starting_structure": "a guess, made by putting other elements into another crystal's structure, and relaxing or resizing it with learned potentials"}}, "values": {"exfoliation_energy_meV_per_Å2": 20.9, "exfoliation_energy_meV_per_atom": 71, "layer_band_gap_eV": 0.0, "layer_states_at_fermi_level_per_eV_per_atom": 0.23, "layer_band_overlap_eV": 0.06, "layer_work_function_eV": 5.29, "layer_magnetic_order": "none", "layer_thickness_between_outermost_nuclei_Å": 4.26, "layer_strain_when_freed_percent": 0.0, "layer_spacing_in_the_crystal_Å": 6.45, "shortest_contact_between_layers_Å": 3.72}, "ground_state": {"method": "r²SCAN+rVV10", "program": "dft", "energy_above_hull_meV_per_atom": 20, "magnetic_order": "none"}, "notes_on_the_results": {"notes": ["The layer's bands overlap only slightly, and the method makes gaps too narrow, so the real layer may have one."]}, "run_times": {"this_property": ["r²SCAN+rVV10 single point, 12 runs (16 atoms): from 21 s (64 k-points, cell with vacuum) to 1.7 min (704 k-points) on 16 vCPUs (AMD EPYC), summing to 13 min.", "r²SCAN+rVV10 relaxation in a fixed cell, 3 runs (16 atoms, 64 k-points, cell with vacuum): from 25 s (5 steps) to 38 s (4 steps) on 16 vCPUs (AMD EPYC), summing to 99 s.", "r²SCAN+rVV10 single point with band energies, 3 runs (16 atoms, 64 k-points, cell with vacuum): from 43 s (bands at 52 k-points) to 49 s (bands at 86 k-points) on 16 vCPUs (AMD EPYC), summing to 2.3 min.", "Together these used 4.5 vCPU-hours."]}}